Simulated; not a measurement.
{"formula": "Pb3(SeO3)2Cl2", "space_group": "C2/c", "property": "elastic stiffness", "method": {"name": "r²SCAN, from the stresses under strains of about 1% with the atoms relaxed, at 0 K", "program": "dft", "known_error": "In our tests of r²SCAN on semiconductors and insulators without moments, the bulk modulus was typically 6% from the measured one (167 crystals), and the shear modulus 4%, mostly too high (57)."}, "notes": ["The constants are the independent ones, in Voigt's notation, with x along a and y in the plane of a and b.", "The first three moduli are a polycrystal's, as Hill's means of Reuss's and Voigt's bounds, and they give the sound speeds and the Debye temperature. The hydrostatic bulk modulus is a single crystal's, in the limit of zero pressure. The minimum conductivity is Cahill's estimate of what vibrations alone would carry in the same solid fully disordered, at high temperature, and isn't the crystal's.", "An elastically stable crystal can still have unstable vibrations.", "The values leave out spin–orbit coupling.", "The remaining notes are on the crystal's structure and ground state.", "The gap in r²SCAN is typically 20 to 30% too narrow, by our tests.", "With spin–orbit coupling a gap in r²SCAN is usually too narrow, so it needn't be nearer the real one than the gap without."], "values": {"bulk_modulus_GPa": 30.9, "shear_modulus_GPa": 18.1, "young_modulus_GPa": 45.4, "poisson_ratio": 0.26, "elastically_stable": true, "elastic_constants_GPa": {"C11": 77.7, "C12": 31.9, "C13": 17.9, "C22": 64.2, "C23": 11.5, "C33": 46.5, "C44": 11.4, "C55": 16.8, "C66": 27.8, "C15": 5.6, "C25": 1.6, "C35": 12.0, "C46": 0.2}, "density_g_per_cm3": 6.35, "hydrostatic_bulk_modulus_GPa": 27.3, "bulk_modulus_bounds_GPa": [27.3, 34.6], "shear_modulus_bounds_GPa": [16.4, 19.7], "universal_anisotropy_index": 1.2, "bulk_over_shear_modulus": 1.71, "young_moduli_along_x_y_z_GPa": [58.3, 50.5, 35.0], "linear_compressibilities_along_x_y_z_per_TPa": [5.25, 9.51, 21.8], "longitudinal_sound_speed_km_per_s": 2.94, "transverse_sound_speed_km_per_s": 1.69, "mean_sound_speed_km_per_s": 1.87, "debye_temperature_K": 209, "minimum_lattice_thermal_conductivity_W_per_m_K": 0.49}, "structure": {"cell": {"a": 13.457, "b": 5.619, "c": 13.134, "beta": 94.58}, "sites": [["Pb", "4e", 0, 0.0568, 0.25], ["Pb", "8f", 0.208, 0.4878, 0.8579], ["Se", "8f", 0.1045, 0.4986, 0.1162], ["Cl", "8f", 0.1493, 0.0176, 0.9361], ["O", "8f", 0.0154, 0.444, 0.3661], ["O", "8f", 0.1382, 0.2675, 0.6957], ["O", "8f", 0.1576, 0.2741, 0.1946]], "relaxed_in": "r²SCAN", "starting_structure": "a measured one from the Crystallography Open Database"}, "ground_state": {"method": "r²SCAN", "program": "dft", "energy_above_hull_meV_per_atom": 0, "magnetic_order": "none"}, "run_times": {"this_property": ["r²SCAN relaxation in a fixed cell for the elastic constants, 9 runs (26 atoms, 50 k-points): from 18 s (3 steps) to 71 s (8 steps) on 16 vCPUs (AMD EPYC), summing to 7.0 min."]}}